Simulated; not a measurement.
{"formula": "Ba7Ca2Mn5O20", "space_group": "R-3m", "property": "Bader charges", "method": {"name": "r²SCAN+U (U = 1.7 eV on Mn), with Bader's analysis of the density", "program": "our DFT code", "known_error": "In our tests on over 100 crystals, our DFT code's and VASP's mean charges of an element differed by 0.01 e in the median, and by about 0.3 e at most, in perchlorates, where our DFT code's match a calculation with all the electrons."}, "notes": ["Sites are numbered by element in the order of the structure's list, and are given only where an element's atoms differ by 0.05 e or more.", "A Bader charge is not an oxidation state: in a salt it's usually smaller, and in an alloy it also counts how the atoms share the space.", "Our own script averages the atoms' charges, and gives any maximum of the density on a bond between two like atoms of a non-metal or metalloid to those atoms.", "The remaining notes are on the crystal's structure and ground state.", "In our tests on oxides, the gap in r²SCAN with a U missed measured ones by 0.5 eV on average, and was about as often too wide as too narrow.", "r²SCAN+U can choose the wrong magnetic order, or give one to a crystal that really has none."], "structure": {"cell": {"a": 5.821, "c": 51.426}, "sites": [["Ba", "3a", 0, 0, 0], ["Ba", "6c", 0, 0, 0.1457], ["Ba", "6c", 0, 0, 0.2269], ["Ba", "6c", 0, 0, 0.3882], ["Ca", "6c", 0, 0, 0.0745], ["Mn", "3b", 0, 0, 0.5], ["Mn", "6c", 0, 0, 0.3029], ["Mn", "6c", 0, 0, 0.4509], ["O", "6c", 0, 0, 0.3351], ["O", "18h", 0.1465, 0.8535, 0.4767], ["O", "18h", 0.1528, 0.8472, 0.5691], ["O", "18h", 0.1578, 0.8422, 0.7089]], "relaxed_in": "r²SCAN+U (U = 1.7 eV on Mn)", "starting_structure": "a calculated one from the Materials Project"}, "values": {"mean_charges_e": {"Ba": 1.6, "Ca": 1.55, "Mn": 1.95, "O": -1.2}, "charges_of_unlike_sites_e": {"Ba1": 1.66, "Ba2": 1.61, "Ba3": 1.59, "Ba4": 1.58, "O1": -1.03, "O2": -1.23, "O3": -1.3, "O4": -1.14}, "mean_basin_volumes_Å3": {"Ba": 23.3, "Ca": 11.1, "Mn": 7.0, "O": 14.2}}, "ground_state": {"method": "r²SCAN+U", "program": "our DFT code", "energy_above_hull_meV_per_atom": 0, "magnetic_order": "antiferromagnetic"}, "run_times": {"this_property": ["Our DFT code, r²SCAN+U single point with Bader charges (68 atoms, 50 k-points, spin-polarised): 4.5 min on 16 vCPUs (AMD EPYC)."]}}